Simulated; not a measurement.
{"formula": "La6Ag3Al", "space_group": "P2_1/m", "property": "electric field gradients and quadrupole couplings", "method": {"name": "r²SCAN", "program": "dft", "known_error": "In our tests on 74 crystals, 83 quadrupole couplings of various elements lay typically 10% from the measured ones, and within 25% four times in five, though small ones can be far off."}, "notes": ["The gradients are for atoms at rest. Vzz is the tensor's principal value of largest size. A coupling is the size of eQVzz/h, for the isotope's tabulated quadrupole moment Q (Stone, IAEA, INDC(NDS)-0833, 2021). A site's number counts its element's sites in the structure's order."], "caution": "Some of these results are doubtful; see the notes after them.", "structure": {"cell": {"a": 9.649, "b": 5.257, "c": 11.964, "beta": 103.21}, "sites": [["La", "2e", 0.014, 0.25, 0.0991], ["La", "2e", 0.146, 0.25, 0.6966], ["La", "2e", 0.355, 0.25, 0.3508], ["La", "2e", 0.6098, 0.25, 0.1591], ["La", "2e", 0.627, 0.25, 0.8911], ["La", "2e", 0.7518, 0.25, 0.4973], ["Ag", "2e", 0.0323, 0.25, 0.3774], ["Ag", "2e", 0.2741, 0.25, 0.966], ["Ag", "2e", 0.8621, 0.25, 0.7634], ["Al", "2e", 0.4476, 0.25, 0.6307]], "relaxed_in": "r²SCAN", "starting_structure": "a calculated one from the Alexandria database"}, "values": {"sites": {"La1": {"Vzz_1e21_V_per_m2": -7.75, "asymmetry": 0.09, "isotope": "139La", "quadrupole_coupling_size_MHz": 38.6, "highest_NQR_line_MHz": 8.27}, "La2": {"Vzz_1e21_V_per_m2": 5.65, "asymmetry": 0.61, "isotope": "139La", "quadrupole_coupling_size_MHz": 28.2, "highest_NQR_line_MHz": 5.8}, "La3": {"Vzz_1e21_V_per_m2": -6.35, "asymmetry": 0.75, "isotope": "139La", "quadrupole_coupling_size_MHz": 31.6, "highest_NQR_line_MHz": 6.37}, "La4": {"Vzz_1e21_V_per_m2": -2.87, "asymmetry": 0.49, "isotope": "139La", "quadrupole_coupling_size_MHz": 14.3, "highest_NQR_line_MHz": 2.98}, "La5": {"Vzz_1e21_V_per_m2": -7.6, "asymmetry": 0.19, "isotope": "139La", "quadrupole_coupling_size_MHz": 37.9, "highest_NQR_line_MHz": 8.09}, "La6": {"Vzz_1e21_V_per_m2": -8.19, "asymmetry": 0.08, "isotope": "139La", "quadrupole_coupling_size_MHz": 40.8, "highest_NQR_line_MHz": 8.74}, "Ag1": {"Vzz_1e21_V_per_m2": -3.16, "asymmetry": 0.48}, "Ag2": {"Vzz_1e21_V_per_m2": 4.61, "asymmetry": 0.82}, "Ag3": {"Vzz_1e21_V_per_m2": 10.3, "asymmetry": 0.12}, "Al": {"Vzz_1e21_V_per_m2": 0.55, "asymmetry": 0.82, "Vzz_axis": "at 34° to its shortest bond (to La)", "isotope": "27Al", "quadrupole_coupling_size_MHz": 1.95, "highest_NQR_line_MHz": 0.532}}}, "ground_state": {"method": "r²SCAN", "program": "dft", "energy_above_hull_meV_per_atom": 42, "magnetic_order": "none"}, "notes_on_the_results": {"notes": ["By Löwdin's projections, Al's p orbital along the axis of Vzz holds 0.75 electrons, and the two across it 0.79 each on average. These counts move charge from anions to cations, so they compare only between sites with like neighbours, and to about 0.03 electron. In our tests an imbalance of under 0.2 electron followed the gradient poorly.", "At La1, La2, La3, La4, La5, La6, Ag1, Ag2 and Ag3, a coarser mesh of k-points may change the gradient by up to a quarter, or by 0.04 × 10²¹ V/m² where it is small.", "Where the asymmetry is near 1, Vzz's sign and axis say little."]}, "run_times": {"this_property": ["r²SCAN single point with electric field gradients, 2 runs (20 atoms): 42 s (150 k-points) and 66 s (320 k-points) on 16 vCPUs (Intel Xeon).", "r²SCAN single point (20 atoms, 150 k-points): 69 s on 16 vCPUs (Intel Xeon).", "Together these used 47 vCPU-minutes."]}}